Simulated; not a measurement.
{"formula": "Nd2Hf2O5S2", "space_group": "I4/mmm", "property": "relaxed structure and formation energy", "method": {"name": "r²SCAN", "program": "our DFT code", "known_error": "On compounds of trivalent lanthanides with 4f in the core in our tests, it missed measured volumes by 1.5% and five formation enthalpies by 0.1 eV per atom on average. Its competing phases and elements may have used any of our builds. Put on one zero, their energies agreed within 0.13 meV per atom in nine of ten, but about one magnetic run in fifty ended in another state."}, "notes": ["A learned potential took the relaxation's first steps, and DFT finished it. No distortion of lower symmetry was looked for, except any that an order of spins or orbitals brings, so the crystal may be unstable against one.", "The values with spin–orbit coupling rest on a further run, with no atom moved. All the others leave it out. In our tests on six compounds, our DFT code and VASP differed by 0.01 eV per atom on average in the coupling's effect on the formation energy.", "The hull is built from a list of measured and predicted phases of these elements, in the same method. Most of those were relaxed by a learned potential and then loosely by DFT, which in a few left the potential's cell as it was.", "A label such as O1 counts that element's sites, in the structure's order.", "Our list of phases has no other structure of this formula, so none was compared.", "Nd is calculated as trivalent, with its 4f electrons held in the core, so their moment and levels are left out. Its PAW file is pslibrary's, regenerated with an added f projector that was set by agreement with VASP.", "Holding 4f in the core leaves false steps in formation energy from one lanthanide to the next. In our tests against measurement, and relative to La₂O₃, the sesquioxides in plain r²SCAN are bound too weakly by 0.4 eV for each Pr, 0.25 for Nd and 0.1 for Sm, and too strongly by up to 0.1 for Tb to Er and 0.2 for Tm. Gd's and Lu's, with 4f in the valence, are 0.15 and 0.2 too weak on that scale. The steps are smaller in alloys. The energy above the hull mostly cancels these steps. A frozen 4f shell overstates the lanthanides' contraction. In our r²SCAN tests against measured cells, insulators' volumes were typically 2% too large with Pr or Nd and 1 to 2% too small with Dy to Tm, against 0.5% too large with Y, La or Lu.", "The gap in r²SCAN is usually too narrow, but the 4f levels that are left out, above all Pr's and Tb's, can really lie inside a wide gap, and make the real one narrower still.", "Its values with spin–orbit coupling are our DFT code's without it, plus the changes that VASP finds in r²SCAN, since our DFT code can't add it with our PAW files that hold 4f electrons in the core."], "structure": {"cell": {"a": 3.983, "c": 23.953}, "sites": [["Nd", "4e", 0, 0, 0.3293], ["Hf", "4e", 0, 0, 0.0809], ["O", "2a", 0, 0, 0], ["O", "8g", 0, 0.5, 0.1037], ["S", "4e", 0, 0, 0.2053]], "relaxed_in": "r²SCAN", "before_relaxation": {"source": "a calculated one from the Alexandria database", "space_group": "I4/mmm", "cell": {"a": 3.998, "c": 23.985}, "sites": [["Nd", "4e", 0, 0, 0.329], ["Hf", "4e", 0, 0, 0.0811], ["O", "2a", 0, 0, 0], ["O", "8g", 0, 0.5, 0.1038], ["S", "4e", 0, 0, 0.2055]]}}, "values": {"formation_energy_eV_per_atom": -3.402, "energy_above_hull_meV_per_atom": 0, "band_gap_eV": 2.81, "gap_is_direct": true, "least_direct_gap_eV": 2.81, "density_g_per_cm3": 6.9, "volume_Å3_per_atom": 17.27, "magnetic_order_without_4f_moments": "none", "formation_energy_with_spin_orbit_eV_per_atom": -3.389, "band_gap_with_spin_orbit_eV": 2.73, "least_direct_gap_with_spin_orbit_eV": 2.73, "dimensions_of_bonding": 3, "is_polar": false, "nearest_neighbours_Å": {"Hf–O": 1.94, "Nd–O": 2.56, "Nd–S": 2.94}, "neighbours": {"Nd": "4 O at 2.56 Å and 5 S (4 at 2.94 and 1 at 2.97 Å)", "Hf": "5 O (1 at 1.94 and 4 at 2.07 Å) and 1 S at 2.98 Å [HfO₅S octahedron, uneven bonds, angles 75 to 105°]", "O1": "2 Hf at 1.94 Å (180° apart)", "O2": "2 Hf at 2.07 Å (149° apart) and 2 Nd at 2.56 Å", "S": "5 Nd (4 at 2.94 and 1 at 2.97 Å) and 1 Hf at 2.98 Å"}, "shortest_distances_of_other_pairs_Å": {"Nd–Hf": 3.54, "Hf–Hf": 3.87, "Nd–Nd": 3.98}, "lowest_mixture_of_other_formulas": [{"formula": "HfO2", "space_group": "P2_1/c", "share_of_atoms": 0.545, "formation_energy_eV_per_atom": -3.802, "structure_is_from": "the Materials Project"}, {"formula": "Nd2S3", "space_group": "Pnma", "share_of_atoms": 0.227, "formation_energy_eV_per_atom": -2.39, "structure_is_from": "the Materials Project"}, {"formula": "Nd2O2S", "space_group": "P-3m1", "share_of_atoms": 0.227, "formation_energy_eV_per_atom": -3.376, "structure_is_from": "the Materials Project"}], "energy_above_that_mixture_meV_per_atom": -18}, "notes_on_the_results": {"notes": ["Through its 4 O and 5 S, Nd shares faces with 4 Nd and 4 Hf, edges with 4 Nd, and corners with 4 Nd and 1 Hf. Through its 5 O and 1 S, Hf shares faces with 4 Nd, and corners with 1 Nd and 5 Hf (Hf–O–Hf 149 to 180°).", "The formation energy is relative to double hcp Nd, hcp Hf, O₂ molecules and orthorhombic S₈.", "The relaxed crystal is itself among the listed phases, one from Alexandria.", "No moments survive from a start with parallel spins.", "The band gap is direct, at the zone-boundary point k = (0, 0, 1). The valence bands are as high at Γ, to within 0.01 eV. Here k is in the reciprocal axes of the conventional cell.", "In VASP's r²SCAN, the gap with spin–orbit coupling is 2.73 eV, against 2.81 eV without it."]}, "run_times": {"relaxation_and_ground_state": ["The learned potential PET-OMat, first guess at the structure, which DFT may not use (11 atoms): 14 s on 4 vCPUs (AMD EPYC).", "Our DFT code, r²SCAN single point, 2 runs (11 atoms): 13 s (49 k-points, spin-polarised) and 17 s (200 k-points) on 4 vCPUs (Intel Xeon).", "Our DFT code, r²SCAN relaxation (11 atoms, 49 k-points, 7 steps): 22 s on 4 vCPUs (Intel Xeon).", "Our DFT code, r²SCAN single point with band energies, 2 runs (11 atoms, 49 k-points): 10 s (bands at 6 k-points) and 20 s (bands at 48 k-points) on 4 vCPUs (Intel Xeon)."]}}